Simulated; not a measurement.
{"formula": "CuCr2O4", "space_group": "I4_1/amd", "property": "dielectric response", "method": {"name": "PBEsol+U (U = 2.8 eV on Cr and 7 eV on Cu) perturbation theory, at 0 K, in its magnetic order", "program": "dft", "known_error": "In our tests of PBEsol on magnetic insulators, nearly all with a U, the electronic permittivity was typically 17% above the measured one (17 crystals, whose mean errors ran from 5 to 40%), and the static one typically 15% off, mostly too high, and at worst by about 43% (19, many measured at room temperature)."}, "notes": ["The remaining notes are on the crystal's structure and ground state.", "r²SCAN binds monovalent Cu in oxides too weakly against divalent Cu and the metal, by about 0.1 eV for each Cu atom in our test against measurement. So it makes Cu₂O unstable against CuO and Cu, though the real one is stable.", "r²SCAN+U can choose the wrong magnetic order, or give one to a crystal that really has none."], "caution": "Some of these results are doubtful; see the notes after them.", "structure": {"origin_choice": 2, "cell": {"a": 6.034, "c": 7.817}, "sites": [["Cu", "4a", 0, 0.75, 0.125], ["Cr", "8d", 0, 0, 0.5], ["O", "16h", 0, 0.0357, 0.2483]], "relaxed_in": "r²SCAN+U (U = 1 eV on Cr)", "starting_structure": "a measured one from the Crystallography Open Database"}, "values": {"static_permittivity": null, "electronic_permittivity": null, "ionic_permittivity": null, "refractive_index": null, "principal_refractive_indices": null, "birefringence": null, "reflectance_below_the_gap": null, "electronic_polarisability_Å3_per_formula_unit": null, "static_permittivity_tensor": null, "electronic_permittivity_tensor": null, "born_charges_e": null, "infrared_active_frequencies_cm-1": null, "permittivity_that_each_adds": null, "other_optical_frequencies_cm-1": null, "highest_polar_longitudinal_frequency_cm-1": null}, "ground_state": {"method": "r²SCAN+U", "program": "dft", "energy_above_hull_meV_per_atom": 15, "magnetic_order": "ferrimagnetic"}, "notes_on_the_results": {"notes": ["In r²SCAN+U the gap is under 0.3 eV, so the crystal was relaxed again in PBEsol+U, with a U of 2.8 eV on Cr and 7 eV on Cu. These results are for that crystal, and the structure that is given is the one from which it began. The new cell is 0.1% smaller, and its gap on the k-mesh is 0.12 eV.", "The numbers that follow are only as calculated, and are too unsure to count as results. In PBEsol+U the least direct gap is only 0.29 eV, under our limit of 0.3 eV, below which the response to a field may not be converged.", "The k-mesh may be coarse for the vibrations. It wasn't refined further, since a small error in their forces would change the static permittivity by under 4%.", "Electronic permittivity ε∞, with the ions held: 13.15 in the plane of a and b and 23.41 along c, with a mean of 16.57. Well below the gap and above the vibrations, the mean gives a refractive index of 4.071, and the birefringence is 1.213, with the higher index for a field along c. The least direct gap is only 0.29 eV in PBEsol+U, whose gaps are usually too narrow, so the electronic permittivity and the figures that follow from it may be too large. In our tests r²SCAN's ε∞ was 7% above measurement in GaAs, but 29% in Cu₂O, whose band edge has d states.", "Born charges in e, as means over directions: Cu +2.94, Cr +2.29 (principal values +1.45, +2.01 and +3.42), O −1.88 (principal values −2.20, −1.81 and −1.64).", "Static permittivity, with the ions free and the cell held: 17.4 in the plane of a and b and 55.7 along c, with a mean of 30.1. Of the 13.6 that the ions add to the mean permittivity, 9.12 comes from the vibration at 75 cm⁻¹ (kinetic energy 70% Cu, 16% Cr and 15% O) and 1.16 from that at 489 cm⁻¹ (66% O and 33% Cr). The polar vibrations' mean frequency, weighted by what each adds and taken over inverse squares, is 90 cm⁻¹.", "Optical vibrations at Γ, without the longitudinal shift, run from 75 to 585 cm⁻¹, and number 39. The lowest optical vibration's kinetic energy is 70% Cu, 16% Cr and 15% O, and the highest one's 99% O. With the field that a long polar wave brings, the highest frequency in any direction is 593 cm⁻¹, and that vibration's kinetic energy is 73% O and 25% Cr.", "The remaining notes are on the crystal's structure and ground state.", "The gap depends on the magnetic order: on the k-points of the final runs in r²SCAN+U, an order with opposed spins at +4.4 meV per Cu or Cr atom has a gap about 0.4 eV wider than the given order's.", "The crystal has moments on Cu, which has no U, and in our tests on such compounds so narrow a gap in r²SCAN+U was typically a seventh of HSE06's."]}, "run_times": {"this_property": ["PBEsol+U single point, 14 runs (14 atoms, spin-polarised): from 7 s (45 k-points, light settings) to 23 s (360 k-points) on 4 vCPUs (AMD EPYC), summing to 2.7 min.", "PBEsol+U search for the lowest filling of the orbitals, 2 runs (14 atoms, 16 k-points, spin-polarised, light settings): 5 to 30 s each on 4 vCPUs (AMD EPYC).", "PBEsol+U relaxation (14 atoms, 5×5×5 k-mesh, spin-polarised, 5 steps): 22 s on 4 vCPUs (AMD EPYC).", "PBEsol+U single point with band energies (14 atoms, 7×7×7 k-mesh, bands at 95 k-points, spin-polarised): 12 s on 16 vCPUs (AMD EPYC).", "PBEsol+U single point with band energies, 3 runs (14 atoms, 7×7×7 k-mesh, spin-polarised): from 20 s (bands at 15 k-points) to 23 s (bands at 32 k-points) on 4 vCPUs (AMD EPYC), summing to 63 s.", "PBEsol+U DFPT Γ-point phonons, permittivity and Born charges with their ground state (14 atoms, 7×7×7 k-mesh, 10×10×10 k-mesh for the field's response in a reduced basis, spin-polarised): 12 min on 16 vCPUs (AMD EPYC).", "Together these used 3.6 vCPU-hours."]}}